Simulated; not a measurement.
{"formula": "ScRuP", "space_group": "P-62m", "property": "phonon-limited electrical resistivity", "method": {"name": "An attempt at harmonic phonons and their coupling to the electrons by linear response in r²SCAN, without spin–orbit coupling", "program": "dft", "known_error": "In our tests, several metals that have been made had an imaginary phonon in PBEsol, and of the 48 that didn't, three had one in r²SCAN."}, "values": {"resistivity_300K_microohm_cm": null}, "structure": {"cell": {"a": 6.54, "c": 3.618}, "sites": [["Sc", "3f", 0.41, 0, 0], ["Ru", "3g", 0.7569, 0, 0.5], ["P", "1a", 0, 0, 0], ["P", "2d", "1/3", "2/3", 0.5]], "relaxed_in": "r²SCAN", "starting_structure": "a calculated one from the Materials Project"}, "ground_state": {"method": "r²SCAN", "program": "dft", "energy_above_hull_meV_per_atom": 0, "magnetic_order": "none"}, "notes_on_the_results": {"notes": ["No value is given. In r²SCAN it has an imaginary harmonic phonon, of 4.6i meV at q = (0.5, 0, 0.5) in the reciprocal axes of the cell that is given. The crystal may distort, or be held by its atoms' own motion, or the functional may be wrong. A mode this small can also come from too few k-points. In that phonon, Ru has 46% of the atoms' mean square displacement, P 37% and Sc 17%. That displacement is 53% in the plane of a and b and 47% along c. Of the mean square motion between Ru and its nearest neighbours (P), nearly all is across the bonds. The run stops at the first phonon past about 2.5i meV, so any that it hadn't reached may be more strongly imaginary."]}, "run_times": {"this_property": ["r²SCAN single point, 2 runs (9 atoms): 7 s (112 k-points) and 22 s (896 k-points) on 4 vCPUs (AMD EPYC).", "r²SCAN relaxation (9 atoms, 360 k-points, 5 steps): 19 s on 4 vCPUs (AMD EPYC).", "r²SCAN relaxation (9 atoms, 896 k-points, 4 steps): 15 s on 16 vCPUs (AMD EPYC).", "r²SCAN DFPT electron–phonon coupling with its ground state, Boltzmann resistivity and Eliashberg equations, stopped early after an imaginary phonon (9 atoms, 432 k-points, 16-point q-mesh): 41 min on 60 vCPUs (Intel Xeon).", "Together these used 41 vCPU-hours."]}}